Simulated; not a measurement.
{"property": "capture of carriers at a defect's level", "host": "β-Si₃N₄", "formula": "Si3N4", "space_group": "P6_3/m", "defect": "B on a site of Si next to Mg on a site of Si", "symbol": "B_Si–Mg_Si", "level": "(-2/-3)", "series": ["Capture at the levels of B_Si–Mg_Si in β-Si₃N₄", "Capture at the (-2/-3) level of B_Si in β-Si₃N₄, alone and with a neighbouring defect", "Capture at the (-2/-3) level of Mg_Si in β-Si₃N₄, alone and with a neighbouring defect"], "method": "Every value is calculated by DFT, and not measured, in our plane-wave PAW DFT code. Each is under its method's name: the screened hybrid HSE06; DD-r²SCAN, which is r²SCAN with a share of 1/ε∞ = 0.248 of unscreened exact exchange; the middle-range hybrid HISS; or plain r²SCAN, whose gap is too narrow. The cell has 168 sites, on r²SCAN's lattice, with one mean-value k-point and smooth cutoffs centred on 480 eV (HSE06 and HISS) and 510 eV (DD-r²SCAN and r²SCAN). Each charge's start came from a search of many sites, shapes and spins in r²SCAN and HSE06, on an earlier build. HSE06 relaxed those starts. To find two states that a downhill path joins, one charge's structure is then given the other charge and relaxed. Each method relaxed both states at those spins, and followed each along the line through the minima, with closed shells kept unpolarised. Lower electronic states were searched for at both minima's structures, and not at the other points. The points take a looser SCF tolerance than the default, which moved a test's energy by under 0.2 meV. Where the carrier leaves its orbital on the defect, the difference of the two curves is extended as a straight line. Levels have Kumagai and Oba's correction (Phys. Rev. B 89, 195205), and count from that method's own band edges. The ions beyond the cell are added, as a second vibration that a point charge displaces, to the relaxation energies, Huang–Rhys factors, light, barriers and cross-sections. Cross-sections follow Alkauskas, Yan and Van de Walle (Phys. Rev. B 90, 075202), on each method's anharmonic curves. All take HSE06's electron–phonon coupling with the bands within 26 meV of the edge, uncorrected for the cell's charge, and a point charge's Sommerfeld factor at HSE06's harmonic mean mass. That analysis is by our own code. There is no spin–orbit coupling, dispersion term, vibrational entropy or narrowing of the gap by vibrations.", "lab_check": {"result": "This kind missed most of the marks that were set before it was compared with measurements. Only its levels passed. The figures are HSE06's, mostly for Si, Ge and GaN, and no gate oxide or silicon nitride was checked.", "levels": "Passed in HSE06 and DD-r²SCAN, and missed in the other two. 55 of 57 were found, and missed by 0.13 eV on average (10% of the gap), and by up to 0.67. DD-r²SCAN's missed by 0.13, HISS's by 0.18 and r²SCAN's by 0.28. Differences within a host missed by 0.14 eV, which is 90% of their mean size, though those over 0.2 eV had the right sign in 93% of pairs. The only three in oxides (Ga₂O₃ and ZnO) were all about 0.4 eV too shallow (34 to 71% of their depth). HSE06's gaps of GaN and AlN are 8% too narrow, and the other hybrids' 5 to 16% too wide. Oxides' gaps may be further off.", "relaxation_energies": "Missed. 20 were too large by 0.17 eV on average (53% of the measured mean), as an offset and not a factor, and the other hybrids' were larger still. In GaN about 0.07 eV of that comes from how the measured ones are defined. Changes within a host were good to 28%, and those over 0.1 eV had the right sign in 96% of pairs. Ten phonon energies were 37% too low, largely as they leave out the ions beyond the cell.", "light": "Missed. All 16 energies were too low, by 0.45 eV on average (17%; DD-r²SCAN's missed by 12% and HISS's by 11%) and by up to 1.3 in ZnO, though changes over 0.2 eV within a host all had the right sign. Ten widths in GaN were within 11% on average, but their order was unreliable.", "cross_sections": "Missed badly. 30 of 44 got a value. The 16 that release under three times their relaxation energy were off by a median factor of 10, and by up to 10⁵. The other 14 were off by a median factor of about 6,000, and by up to 10¹⁰ or more, nearly all too low, as were all 7 at attractive centres.", "barriers": "Missed. The cross-sections' own had a value for only 11, which missed by 0.02 eV on average, or as much as their size. Of the 16 classical barriers on the curves, 8 were under 0.1 eV, and the rest were 0.12 to 2.3 eV. So a high barrier or a small cross-section here doesn't show that the real capture is slow."}, "known_error": "A random sample, of 69 levels of 25 defects, was repeated in HSE06 in a cell about twice as large, at one k-point. In gaps over 2 eV the levels moved by 0.3% of the gap on average, the relaxation energies by 1.5% of their mean and the barriers by 5% of theirs. In narrower gaps those were 1.3%, 7% and 27%, the last mostly in a few cases. Cross-sections typically moved under twofold, but at worst by over 10⁵ (in Ge). By the later, fuller set of those repeats, about one in nine distances between the minima, and one in seven Huang–Rhys factors, moved by 10% or more. Searching 26 crossings in all coordinates changed their barriers by about 20% of their mean, and lowered 5 by over 0.1 eV. In a small cell, VASP's HSE06 repeated 172 sums of the two relaxation energies to 0.3% of their mean in the wider gaps, and to 0.5% in the narrower. In one more it ended in another electronic state, and was 55% higher. A barrier that rests on an extended curve is rough. Searching 61 defects again, with three times the random moves, found a lower state at 7 of their 183 stable charges (4%).", "definitions": "Q is the mass-weighted distance along the straight line from the higher charge's minimum (x = 0) to the lower's (x = 1). A charge's relaxation energy is its energy at the other's structure above its own minimum. Its phonon energy is from the cell's curvature along Q about that minimum, and its Huang–Rhys factor counts the phonons in its relaxation. A barrier on the curves is the least classical energy at which the two states meet, with the carrier at its band's edge. Tunnelling or a crossing off the line can make a real activation energy far lower, and a repulsive centre's field adds to it. Marcus's is (released − λ)²/4λ, for the mean relaxation energy λ, where the two are within twofold. A capture is inverted if it releases more than the final charge's relaxation energy. Light's energies are vertical ones, between the level and that band's edge. They're given where they lie in the gap and both charges keep the carrier on the defect, and don't show that it glows. A width is at half height, for a Gaussian. It takes one vibration along the line for all those in the cell, and so is narrower than they would give wherever soft and stiff ones both take part. A cross-section is for direct capture by many phonons alone, into one final structure, and is the coefficient over √(3kT/m), with the density-of-states mass. It leaves out capture through excited or hydrogen-like states, other vibrations, Auger capture and light, so a real one can be far larger. The carrier is taken to be in its band, though many oxides trap holes by themselves. A host's atom between the sites, with an empty site beside it, has sometimes just swung aside by about 1 Å, with its bonds whole. A small v is a vacancy.", "notes_with_values_in_HSE06_unless_they_name_another_method": ["Some of these results are doubtful; see the notes after them."], "band_gap_eV": {"HSE06": 5.77, "DD-r²SCAN": 6.95, "HISS": 6.62, "r²SCAN": 4.99}, "level_above_valence_band_eV": {"HSE06": 2.63, "DD-r²SCAN": 3.27, "HISS": 3.2, "r²SCAN": 2.06}, "distance_between_the_minima_u½Å": {"HSE06": 0.96, "DD-r²SCAN": 0.99, "HISS": 0.99, "r²SCAN": 0.92}, "longest_move_of_an_atom_Å": {"HSE06": 0.1, "DD-r²SCAN": 0.11, "HISS": 0.11, "r²SCAN": 0.1}, "part_of_each_relaxation_energy_from_ions_beyond_the_cell_eV": 0.21, "states": [{"charge": -2, "net_spin_μB": 1, "structure_in_HSE06": "One B lies on a 4-fold site of Si, with 4 N at 1.56 to 1.63 Å. One Mg lies on a 4-fold site of Si, with 4 N at 1.93 to 2.00 Å. Those two atoms are 3.00 Å apart.", "relaxation_energy_eV": {"HSE06": 0.85, "DD-r²SCAN": 0.94, "HISS": 0.98, "r²SCAN": 0.74}, "phonon_energy_meV": {"HSE06": 75, "DD-r²SCAN": 77, "HISS": 79, "r²SCAN": 73}, "Huang_Rhys_factor": {"HSE06": 10.0, "DD-r²SCAN": 11.0, "HISS": 11.0, "r²SCAN": 8.9}}, {"charge": -3, "net_spin_μB": 0, "structure_in_HSE06": "One B lies on a 4-fold site of Si, with 4 N at 1.47 to 1.70 Å. One Mg lies on a 4-fold site of Si, with 4 N at 1.94 to 2.00 Å. Those two atoms are 2.86 Å apart.", "relaxation_energy_eV": {"HSE06": 0.93, "DD-r²SCAN": 1.01, "HISS": 1.03, "r²SCAN": 0.87}, "phonon_energy_meV": {"HSE06": 84, "DD-r²SCAN": 87, "HISS": 88, "r²SCAN": 84}, "Huang_Rhys_factor": {"HSE06": 10.0, "DD-r²SCAN": 11.0, "HISS": 11.0, "r²SCAN": 9.5}}], "electron_capture": {"reaction": "B_Si–Mg_Si(-2) + e⁻ → B_Si–Mg_Si(-3)", "centre": "repulsive", "energy_released_eV": {"HSE06": 3.13, "DD-r²SCAN": 3.68, "HISS": 3.42, "r²SCAN": 2.93}, "Marcus's_barrier_eV": {"HSE06": 1.41, "DD-r²SCAN": 1.89, "HISS": 1.45, "r²SCAN": 1.4}, "emitted_light_eV": {"HSE06": 2.2, "DD-r²SCAN": 2.68, "HISS": 2.39, "r²SCAN": 2.06}, "its_width_at_0_K_eV": {"HSE06": 0.69, "DD-r²SCAN": 0.71, "HISS": 0.72, "r²SCAN": 0.67}, "absorbed_light_that_frees_the_carrier_eV": {"HSE06": 3.99, "DD-r²SCAN": 4.62, "HISS": 4.4, "r²SCAN": 3.67}, "doubts_on_the_cross_section": "In HSE06 the capture releases over three times its relaxation energy, where one vibration gives far too little, and other routes usually take over. The coupling along the line is very weak, as it is where symmetry forbids it, so other vibrations, or a band just past the edge, may carry the capture. A point charge overstates the repulsion of so heavy or weakly screened a carrier.", "direct_multiphonon_cross_section_at_300_K_cm²": {"HSE06": "under 1e-24", "DD-r²SCAN": "under 1e-24", "HISS": "under 1e-24", "r²SCAN": "under 1e-24"}, "in_HSE06": {"coupling_eV_per_u½Å": 0.0005, "coupling_taken_at": "B_Si–Mg_Si(-3)", "Sommerfeld_factor_at_300_K": 1.1e-05}}, "hole_capture": {"reaction": "B_Si–Mg_Si(-3) + h⁺ → B_Si–Mg_Si(-2)", "centre": "attractive", "energy_released_eV": {"HSE06": 2.63, "DD-r²SCAN": 3.27, "HISS": 3.2, "r²SCAN": 2.06}, "barrier_rests_on_an_extended_curve_in": "HSE06, DD-r²SCAN, HISS and r²SCAN", "Marcus's_barrier_eV": {"HSE06": 0.85, "DD-r²SCAN": 1.35, "HISS": 1.19, "r²SCAN": 0.49}, "emitted_light_eV": {"HSE06": 1.78, "DD-r²SCAN": 2.33, "HISS": 2.22, "r²SCAN": 1.32}, "its_width_at_0_K_eV": {"HSE06": 0.63, "DD-r²SCAN": 0.68, "HISS": 0.7, "r²SCAN": 0.56}, "absorbed_light_that_frees_the_carrier_eV": {"HSE06": 3.56, "DD-r²SCAN": 4.27, "HISS": 4.24, "r²SCAN": 2.93}, "doubts_on_the_cross_section": "In HSE06 the capture releases over three times its relaxation energy, where one vibration gives far too little, and other routes usually take over. An attractive centre often captures much faster through its hydrogen-like states.", "direct_multiphonon_cross_section_at_300_K_cm²": {"HSE06": 1e-18, "DD-r²SCAN": 5.2e-21, "HISS": 3.9e-20, "r²SCAN": 9.8e-17}, "its_range_among_the_hybrids_in_decades": 2.3, "in_HSE06": {"coupling_eV_per_u½Å": 0.066, "coupling_taken_at": "B_Si–Mg_Si(-2)", "Sommerfeld_factor_at_300_K": 62.0, "coefficient_at_300_K_cm³_per_s": 1.2e-11, "cross_section_cm²": {"150 K": 1.6e-18, "450 K": 1.3e-18}, "its_activation_energy_near_300_K_eV": 0.0}}, "agreement_between_methods": {"the_level_lies": {"in the gap's lower half": "HSE06, DD-r²SCAN, HISS and r²SCAN"}, "the_lower_barrier_on_the_curves_is": {"the electron's": "HSE06, DD-r²SCAN and HISS", "the hole's": "r²SCAN"}, "the_electron's_capture_is": {"inverted": "HSE06, DD-r²SCAN, HISS and r²SCAN"}, "the_hole's_capture_is": {"inverted": "HSE06, DD-r²SCAN, HISS and r²SCAN"}, "range_of_λ_among_the_hybrids_as_percent_of_its_mean": 12}, "atoms_in_HSE06": {"orbital_that_takes_the_carrier": "By Löwdin's projections at x = 0.5 and one k-point, which can make like atoms differ, it has 68% on N1 (mostly p), and 2% on the half of the atoms that is furthest from the defect.", "bonds_and_near_distances_that_change_most_Å_from_-2_to_-3": ["Si1–N1 1.742 → 1.631", "N1–B1 1.561 → 1.467", "N4–B1 1.633 → 1.703", "N1–Mg1 2.004 → 1.936", "N3–B1 1.598 → 1.639", "N2–B1 1.597 → 1.637"], "columns": "atom | place at x = 0, in Å from the defect's middle | move to x = 1, in Å | moments at x = 0 and 1, in μB | Bader charges likewise", "nearest_atoms": ["B1 | -0.55 1.40 0.00 | 0.10 -0.03 0.00 | 0.02 0.00 | 2.26 2.26", "Mg1 | 0.55 -1.40 0.00 | -0.01 0.09 0.00 | 0.02 0.00 | 1.70 1.70", "N1 | 0.79 0.59 0.00 | 0.01 0.01 0.00 | 0.68 0.00 | -1.70 -2.34", "N2 | -0.56 2.24 1.36 | -0.01 0.01 0.02 | 0.03 0.00 | -2.31 -2.33", "N3 | -0.56 2.24 -1.36 | -0.01 0.01 -0.02 | 0.03 0.00 | -2.31 -2.33", "N4 | -1.81 0.36 0.00 | 0.00 -0.02 0.00 | 0.00 0.00 | -2.33 -2.32", "N5 | -0.26 -1.98 -1.66 | 0.01 0.00 0.00 | 0.00 0.00 | -2.39 -2.39", "N6 | -0.26 -1.98 1.66 | 0.01 0.00 0.00 | 0.00 0.00 | -2.39 -2.39", "N7 | 2.36 -2.16 0.00 | -0.02 -0.01 0.00 | 0.00 0.00 | -2.38 -2.38", "Si1 | 2.47 1.05 0.01 | -0.09 -0.04 0.00 | 0.05 0.00 | 3.18 3.17", "N8 | 0.88 0.27 -2.85 | 0.00 0.00 -0.08 | 0.04 0.00 | -2.37 -2.40", "N9 | 0.88 0.27 2.85 | 0.00 0.00 0.08 | 0.04 0.00 | -2.37 -2.40"]}, "curves_in_HSE06": {"columns": "x | Q in u½Å | the cell's energy in eV above its own minimum, of B_Si–Mg_Si(-2) | of B_Si–Mg_Si(-3). Brackets mark a point that the curve leaves out, as one charge's electrons are changing their state there or before it, and a dash one that wasn't obtained.", "points": ["-2.15 | -2.07 | 2.586 | 6.099", "-1.55 | -1.50 | 1.388 | 4.187", "-1.00 | -0.96 | 0.590 | 2.677", "-0.47 | -0.45 | 0.135 | 1.511", "0.00 | 0.00 | 0.000 | 0.726", "0.25 | 0.24 | 0.039 | 0.417", "0.50 | 0.48 | 0.159 | 0.189", "0.75 | 0.72 | 0.360 | 0.048", "1.00 | 0.96 | 0.646 | 0.000", "1.43 | 1.38 | 1.321 | 0.151", "1.85 | 1.78 | (1.971) | 0.615", "2.26 | 2.18 | – | 1.417", "2.68 | 2.58 | – | 2.621"]}, "host_crystal": {"primitive_cell_Å": ["0.0000 0.0000 -2.9061", "3.8027 -6.5865 0.0000", "-7.6055 0.0000 0.0000"], "supercell_matrix": [[0, 2, 1], [0, 1, -1], [-4, -1, 0]], "nearest_image_Å": 13.2, "means_over_directions_in_r²SCAN": {"optical_permittivity": 4.02, "static_permittivity": 7.75, "mean_longitudinal_optical_phonon_meV": 130}, "masses_of_one_band_and_valley_in_HSE06": {"electron": {"density_of_states": 0.71, "harmonic_mean": 0.47}, "hole": {"density_of_states": 1.0, "harmonic_mean": 0.96}}}, "notes_on_the_results": {"notes_with_values_in_HSE06_unless_they_name_another_method": ["In the search for starts this pair at -3 lay above its separated parts at every Fermi level, so there it isn't bound, and would last only while they can't move."]}, "run_times": ["HSE06 relaxation and search for lower electronic states in our DFT code, 3 runs (168 atoms): 18 s each on one H100.", "HSE06 in our DFT code: both charges' relaxations, the points of both curves, and the searches for lower electronic states (168 atoms): 121 s on one H100.", "HSE06 relaxation of the perfect supercell, and band edges in the primitive cell, in our DFT code (168 atoms): 27 s on one H200.", "HSE06 electron–phonon couplings with the band edges in our DFT code (168 atoms): 102 s on one H100.", "DD-r²SCAN in our DFT code: both charges' relaxations, the points of both curves, and the searches for lower electronic states (168 atoms): 179 s on one H100.", "DD-r²SCAN relaxation of the perfect supercell, and band edges in the primitive cell, in our DFT code (168 atoms): 17 s on one H200.", "HISS in our DFT code: both charges' relaxations, the points of both curves, and the searches for lower electronic states (168 atoms): 272 s on one H100.", "HISS relaxation of the perfect supercell, and band edges in the primitive cell, in our DFT code (168 atoms): 37 s on one H200.", "r²SCAN in our DFT code: both charges' relaxations, the points of both curves, and the searches for lower electronic states (168 atoms): 516 s on 32 vCPUs (AMD EPYC 9755).", "r²SCAN relaxation of the perfect supercell, and band edges in the primitive cell, in our DFT code (168 atoms): 12 s on 32 vCPUs (AMD EPYC)."]}